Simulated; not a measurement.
{"formula": "GdAlO3", "space_group": "Pnma", "property": "pair of antisites", "of": {"defect": "Al and Gd on each other's sites", "ends_as": "another defect, in which an exchanged atom lies far from the site that it was given", "charge": 0}, "method": {"name": "r²SCAN supercell, relaxed in a fixed cell", "program": "dft", "known_error": "It wasn't checked against measurement; in seven tests a larger cell changed it by up to 0.34 eV, and may change it by more where the two atoms aren't neighbours or leave their sites."}, "notes": ["Two nearby atoms of unlike elements, from among Al and Gd, were exchanged in an antiferromagnetic supercell of 80 atoms that repeats every 10.5 Å, and all atoms were relaxed in the fixed cell.", "Only the neutral defect was calculated, though in a crystal with a gap a charged one may cost less.", "The remaining notes are on the crystal's structure and ground state.", "The gap in r²SCAN is typically 20 to 30% too narrow, by our tests.", "r²SCAN can choose the wrong magnetic order, or give one to a crystal that really has none."], "structure": {"cell": {"a": 5.307, "b": 7.444, "c": 5.247}, "sites": [["Gd", "4c", 0.0396, 0.25, 0.4911], ["Al", "4a", 0, 0, 0], ["O", "4c", 0.4849, 0.25, 0.5742], ["O", "8d", 0.2147, 0.5395, 0.7152]], "relaxed_in": "r²SCAN", "starting_structure": "a measured one from the Crystallography Open Database"}, "values": {"energy_to_exchange_two_nearby_atoms_eV": 5.52}, "ground_state": {"method": "r²SCAN", "program": "dft", "energy_above_hull_meV_per_atom": 0, "magnetic_order": "antiferromagnetic"}, "notes_on_the_results": {"notes": ["The cheapest pair is Al–Gd (3.07 Å), whose exchange takes 5.52 eV.", "The exchanged Al ends 1.1 Å from the site that it was given, so the energy is that of what the swap turns into, and not of a plain pair of antisites. The distances that shorten by 0.4 Å or more, to under 3.6 Å, are 3 Al–O from 2.32 to 1.81 Å, 1 Al–Gd from 3.80 to 3.13 Å, 1 Al–O from 2.98 to 1.84 Å, 1 Al–Gd from 3.67 to 3.25 Å, 2 Al–Al from 3.42 to 2.71 Å, 2 Gd–O from 3.98 to 3.53 Å and 5 more, which may include new bonds. One Al atom moves by 1.1 Å.", "The exchanged atoms' moments: Gd +6.7 μB, against +6.9 on its own site. Each is counted in a sphere whose size follows the atom's shortest bond, so part of a change can come from that. The crystal's gap in r²SCAN is 4.82 eV, and the swap leaves 3.0 electrons in it, about 0.4 eV above the valence band. Its empty levels lie down to about 0.1 eV under the conduction band, and further filled levels lie up to about 0.1 eV above the valence band.", "A learned potential (PET-OMat) gave DFT its first guesses. It also pushed the atoms around this pair to look for other minima, and the lowest that it reached in that way led DFT to the form that counts. Also relaxed: Al–Gd (3.42 Å) from a pushed guess, 0.26 eV higher; Al–Gd (3.42 Å) from its first guess, 0.29 eV higher; Al–Gd (3.07 Å) from its first guess, 0.40 eV higher; Al–Gd (3.19 Å), 0.43 eV higher; Al–Gd (3.26 Å), 0.44 eV higher."]}, "run_times": {"this_property": ["The learned potential PET-OMat, relaxations of a supercell with an antisite pair (80 atoms, 4 defect positions): 52 s on 16 vCPUs (Intel Xeon).", "r²SCAN relaxation in a fixed cell, 9 runs (80 atoms, 8 k-points, spin-polarised): from 36 s (2 steps) to 86 s (4 steps) on 16 vCPUs (AMD EPYC), summing to 9.0 min.", "r²SCAN single point, 7 runs (80 atoms, spin-polarised): from 34 s (8 k-points) to 2.0 min (3×3×3 k-mesh) on 16 vCPUs (AMD EPYC), summing to 6.0 min.", "r²SCAN single point, 2 runs (20 atoms, spin-polarised): 16 s (32 k-points) and 35 s (108 k-points) on 4 vCPUs (AMD EPYC).", "Together these used 4.3 vCPU-hours.", "Its runs, timed or not, include those on the perfect crystal."]}}